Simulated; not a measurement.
{"formula": "Ti5Si2Te", "space_group": "I4/mcm", "property": "electric field gradients and quadrupole couplings", "method": {"name": "r²SCAN", "program": "dft", "known_error": "In our tests on 74 crystals, 83 quadrupole couplings of various elements lay typically 10% from the measured ones, and within 25% four times in five, though small ones can be far off."}, "notes": ["The gradients are for atoms at rest. Vzz is the tensor's principal value of largest size. A coupling is the size of eQVzz/h, for the isotope's tabulated quadrupole moment Q (Stone, IAEA, INDC(NDS)-0833, 2021). A site's number counts its element's sites in the structure's order.", "Spin–orbit coupling is left out, which can move the gradients at and beside Te. In our tests it moved some heavy elements' by next to nothing, and Bi's in Bi₂Se₃ by over half."], "caution": "Some of these results are doubtful; see the notes after them.", "values": {"sites": {"Ti1": {"Vzz_1e21_V_per_m2": 5.69, "asymmetry": 0.0, "Vzz_axis": "along c", "isotope": "49Ti", "quadrupole_coupling_size_MHz": 34.0, "highest_NQR_line_MHz": 7.29}, "Ti2": {"Vzz_1e21_V_per_m2": 1.62, "asymmetry": 0.59, "Vzz_axis": "at right angles to c", "isotope": "49Ti", "quadrupole_coupling_size_MHz": 9.69, "highest_NQR_line_MHz": 2.0}, "Si": {"Vzz_1e21_V_per_m2": 2.47, "asymmetry": 0.22}, "Te": {"Vzz_1e21_V_per_m2": 9.1, "asymmetry": 0.0}}}, "structure": {"cell": {"a": 6.574, "c": 12.066}, "sites": [["Ti", "4c", 0, 0, 0], ["Ti", "16l", 0.163, 0.663, 0.1426], ["Si", "8h", 0.368, 0.868, 0], ["Te", "4a", 0, 0, 0.25]], "relaxed_in": "r²SCAN", "starting_structure": "a guess, made by putting other elements into another crystal's structure, and relaxing or resizing it with learned potentials"}, "ground_state": {"method": "r²SCAN", "program": "dft", "energy_above_hull_meV_per_atom": 0, "magnetic_order": "none"}, "notes_on_the_results": {"notes": ["At Si and Te, a coarser mesh of k-points may change the gradient by up to a quarter, or by 0.04 × 10²¹ V/m² where it is small."]}, "run_times": {"this_property": ["r²SCAN single point with electric field gradients (16 atoms, 800 k-points): 13 s on 16 vCPUs (AMD EPYC).", "r²SCAN single point with electric field gradients (16 atoms, 392 k-points): 25 s on 4 vCPUs (AMD EPYC).", "Together these used 5.1 vCPU-minutes."]}}